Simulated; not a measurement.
{"formula": "AlN", "space_group": "P4_2/mnm", "property": "point defect", "of": {"defect": "Ti on Al's site"}, "method": {"name": "r²SCAN supercell at one k-point, searched from several starting structures in PBEsol, relaxed in VASP, given its energies by single points in our DFT code, corrected for its size, and set against HSE06's band edges", "program": "VASP 6.6.1 for the supercells' structures, with our DFT code for their energies, our DFT code for the band edges and the permittivity, and pydefect 0.10.1 for the correction", "known_error": "Twenty-nine levels of Ti to Cu, nearly all in tetrahedral semiconductors, were 0.2 eV from measured ones on average, but both in gaps of over 3.5 eV were 0.8 too high; formation energies were 0.5 eV off for Schottky and Frenkel pairs, nearly all in halides, and a like calculation of neutral oxygen vacancies was 0.8 eV off. All those tests but the oxygen vacancies' had VASP's energies for the supercells, and not our DFT code's. The cells weren't relaxed again in our DFT code, which would usually change the energies only slightly. A capture's relaxation and emission peak are more sensitive to that."}, "notes": ["Charges from +1 to −3 were calculated, in a supercell of 64 atoms whose images lie 9.7 Å apart. There, at one mean-value k-point, away from Γ, VASP relaxed 22 defect structures with PBEsol, and then, with r²SCAN, the best at each charge that the defect held. A relaxation stops, often at its first step in the second functional, once it is predicted to gain under 4 meV more in the first or 8 meV in the second, and that gain is counted. One that runs out of steps may have up to 50 meV left. The size correction (after Kumagai and Oba) uses a static permittivity of 6.9 to 8.3 by axis.", "Where Ti has a partly filled d or f shell, its levels are less sure, since r²SCAN misplaces such a shell.", "The remaining notes are on the crystal's structure and ground state.", "The gap in r²SCAN is typically 20 to 30% too narrow, by our tests."], "caution": "Some of these results are doubtful; see the notes after them.", "values": {"host_band_gap_eV": 5.2, "stable_charges": [1, 0, -1], "transition_levels": [{"charges": "+1/0", "above_valence_band_eV": 3.69, "below_conduction_band_eV": 1.51}, {"charges": "0/-1", "above_valence_band_eV": 5.11, "below_conduction_band_eV": 0.09}], "formation_energy_with_fermi_level_at_valence_band_top_eV": {"+1": -1.69, "0": 2.0, "-1": 7.11, "-2": 13.06}, "formation_energy_with_fermi_level_in_mid_gap_eV": 0.91, "growth_for_these_energies": {"favours_the_defect": "most", "chemical_potentials_from_elements_at_0_K_eV": {"Ti": -1.07, "Al": -0.39}, "in_equilibrium_with": ["solid TiN from the Materials Project"]}, "unpaired_electrons": {"+1": 0, "0": 1, "-1": 2}, "capture_of_a_carrier": {"charge_before": 0, "captures": "hole", "zero_phonon_line_eV": 3.69, "relaxation_energy_eV": 0.86, "mean_phonon_energy_meV": 80, "huang_rhys_factor": 10.7, "classical_barrier_to_nonradiative_capture_eV": 2.34, "emission_peak_if_radiative_eV": 2.84, "emission_width_at_300_K_eV": 0.65}}, "structure": {"cell": {"a": 5.286, "c": 3.1}, "sites": [["Al", "4f", 0.1768, 0.1768, 0], ["N", "4g", 0.1848, 0.8152, 0]], "relaxed_in": "r²SCAN", "starting_structure": "a calculated one from the Open Quantum Materials Database"}, "ground_state": {"method": "r²SCAN", "program": "our DFT code", "energy_above_hull_meV_per_atom": 33, "magnetic_order": "none"}, "notes_on_the_results": {"notes": ["Aligned by the mean electrostatic potential, HSE06's valence-band top lies 0.66 eV below r²SCAN's, and its conduction-band bottom 0.04 eV above r²SCAN's, whose gap is 4.51 eV with the supercell's settings. Unless it is said below, a deep level stays put while those edges move, so its depth changes by that edge's shift.", "The formation energies and levels are from single points in our DFT code with r²SCAN, at the same k-point, on the structures that VASP relaxed: the perfect cell's and the defect's at charges of +1, 0, −1, −2 and −3. The elements' energies are our DFT code's too, as the chemical potentials are. The structures, the spins, the orbitals that decide which states count and the relaxation that follows a capture are VASP's. So are r²SCAN's own gap and band edges above.", "At a charge of +1, it has 4 N at 1.90 to 1.95 Å, where Al had 4 N at 1.86 to 1.91 Å. At a charge of 0, with one unpaired electron and 91% of the atoms' spin on one Ti, it has 4 N at 1.94 to 2.09 Å, where Al had 4 N at 1.86 to 1.91 Å. At a charge of −1, with two unpaired electrons and 92% of the atoms' spin on one Ti, it has 4 N at 2.04 to 2.20 Å, where Al had 4 N at 1.86 to 1.91 Å.", "At a charge of 0 the defect can capture a hole from the valence-band top, which frees 3.69 eV. The atoms then move, by 1.1 amu^½ Å in mass-weighted distance, and give 0.86 eV to phonons, so the emission peaks at 2.84 eV. Of that relaxation, 0.25 eV is the correction for the cell's size, mostly for the ions' polarisation beyond it. The motion and its forces are only those within the cell. By the forces that set off that motion, the phonons' mean energy is 80 meV, and so the Huang–Rhys factor is 11. That makes the band 0.62 eV wide at half its height in the cold, and 0.65 eV at 300 K. The two states' parabolas cross 2.3 eV up, which is the classical barrier to capture without light. Any error in HSE06's gap passes into these energies. Stiff modes rule the phonons' mean energy, so the Huang–Rhys factor is a lower bound. This isn't the light of a transition within Ti's own d or f shells, which wasn't calculated. In our tests in GaN, this method's emission peaks were 0.15 to 0.9 eV too low.", "With the Fermi level at the valence-band top, the formation energy is 19.29 eV at a charge of −3. By these runs that charge is never stable, and in a larger cell the defect may not keep it.", "N₂ is taken as no richer than at 1000 K and 1 bar, and all else is at 0 K. With the Fermi level less than 1.69 eV above the valence-band top its energy is below zero, so it would form until it had pushed the Fermi level back.", "The level (0/−1) lies so near the conduction-band bottom that the charge −1 may not be stable. Each charge's spin was chosen at a k-point that splits degenerate levels, and in PBEsol unless another came close there, so a higher one may be the true one. Only the nearest neighbours are listed, so longer bonds may be left out. HSE06 often makes so wide a gap too narrow, by a few tenths of an eV or, in the widest, by over 2 eV, so levels may lie further from one edge or both than is given, and one just inside the true gap may be missed. The edges' error also passes into the formation energies of charged states, and of those with a shallow or localised carrier.", "The remaining notes are on the crystal's structure and ground state.", "The crystal lies 33 meV per atom above another structure of this formula, a measured one (COD 9008860) in space group P6_3mc."]}, "run_times": {"this_property": ["Our DFT code, r²SCAN single point (8 atoms, 90 k-points): 4 s on 4 vCPUs (AMD EPYC).", "Our DFT code, HSE06 single point with band energies (8 atoms, 54 k-points, bands at 1 k-point): 7 s on 16 vCPUs (AMD EPYC).", "Our DFT code, r²SCAN single point with band energies (8 atoms, 250 k-points, bands at 4 k-points): 5 s on 4 vCPUs (AMD EPYC).", "Our DFT code, r²SCAN DFPT Γ-point phonons, permittivity and Born charges with their ground state (8 atoms, 90 k-points, further k-points of its own for the field's response): 16 s on 4 vCPUs (AMD EPYC).", "pydefect, finite-size charge corrections, 26 runs: 1 to 3 s each on 4 vCPUs (AMD EPYC), summing to 61 s.", "Our DFT code, r²SCAN single point, 6 runs (64 atoms, 1 k-point): from 6 s to 24 s (spin-polarised, charged cell) on 4 vCPUs (Intel Xeon), summing to 1.7 min.", "Its runs, timed or not, include those on the perfect crystal, and any on an element, but not those behind its hull of competing phases."]}}